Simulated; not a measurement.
{"formula": "Y8P3OSe4", "space_group": "R-3m", "property": "Bader charges", "method": {"name": "r²SCAN, with Bader's analysis of the density", "program": "our DFT code", "known_error": "In our tests on over 100 crystals, our DFT code's and VASP's mean charges of an element differed by 0.01 e in the median, and by about 0.3 e at most, in perchlorates, where our DFT code's match a calculation with all the electrons."}, "notes": ["Sites are numbered by element in the order of the structure's list, and are given only where an element's atoms differ by 0.05 e or more.", "A Bader charge is not an oxidation state: in a salt it's usually smaller, and in an alloy it also counts how the atoms share the space.", "Our own script averages the atoms' charges, and gives any maximum of the density on a bond between two like atoms of a non-metal or metalloid to those atoms.", "Electrons between the atoms, as in an electride, count as an atom's unless the density has a maximum there."], "values": {"mean_charges_e": {"Y": 1.76, "P": -2.13, "O": -1.59, "Se": -1.51}, "charges_of_unlike_sites_e": {"Se1": -1.47, "Se2": -1.53}, "mean_basin_volumes_Å3": {"Y": 15.6, "P": 29.6, "O": 17.6, "Se": 31.5}}, "structure": {"cell": {"a": 7.878, "c": 19.931}, "sites": [["Y", "6c", 0, 0, 0.2424], ["Y", "18h", 0.161, 0.839, 0.5728], ["P", "9d", 0.5, 0, 0.5], ["O", "3b", 0, 0, 0.5], ["Se", "3a", 0, 0, 0], ["Se", "9e", 0.5, 0, 0]], "relaxed_in": "r²SCAN", "starting_structure": "a calculated one from the Alexandria database"}, "ground_state": {"method": "r²SCAN", "program": "our DFT code", "energy_above_hull_meV_per_atom": 101, "magnetic_order": "none"}, "run_times": {"this_property": ["Our DFT code, r²SCAN single point with Bader charges (16 atoms, 700 k-points): 25 s on 16 vCPUs (Intel Xeon)."]}}